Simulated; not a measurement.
{"formula": "Sc2Rh3Sn", "space_group": "P-3m1", "property": "orbital make-up of the electronic states", "method": {"name": "r²SCAN, with Löwdin's projections of the states", "program": "our DFT code", "known_error": "In our tests on 61 crystals, our DFT code and VASP agreed within 0.05 eV on a centre and 1 point on a share nine times in ten, but another choice of orbitals often changes a share by 10 to 60% of itself, and typically moves a centre by 0.1 eV, or by 0.3 for an early metal's d and 0.7 for a metal's p."}, "notes": ["Our DFT code projects the states on free atoms' orbitals, made orthogonal by Löwdin's method, and our own script averages over energy, so counts and shares are approximate.", "A shell's centre is the mean energy of the middle 80% of its filled states, over all its element's atoms, and its marks are the means around their 10% and 90% points. Its count includes its share of the bonds, so a formally empty shell has one too.", "Energies are from the Fermi level, and states are counted down to −12 eV, or −17 for Sc 3d, Sn 5s and Sn 5p. A shell may have gaps between its marks, so its centre is a mean and needn't be a level. Weight in a distant band can pull a mark far out, and the centre too.", "Densities of states are of both spins, and are converged to about 5%, except beside narrow peaks and in dips. Those at the Fermi level are averaged over about 0.1 eV, so beside a steep edge they take in its tail.", "The rest of the states lies in shells that aren't named, such as most elements' outer s, or in no orbital, as between the atoms. Most metals' empty p shells aren't projected on, so their neighbours' counts and shares take in part of that weight.", "The d shell of Sc is wide enough to take in part of the neighbours' states, so its weight in the filled states and at the Fermi level can be too high.", "These states are calculated without spin–orbit coupling, which would split Sn 5p."], "values": {"filled_shells": {"Sc 3d": {"electrons_per_atom": 1.8, "centre_eV": -2.9, "lower_mark_eV": -4.9, "upper_mark_eV": -0.8}, "Rh 4d": {"electrons_per_atom": 8.5, "centre_eV": -2.98, "lower_mark_eV": -4.4, "upper_mark_eV": -1.7}, "Sn 5s": {"electrons_per_atom": 1.3, "centre_eV": -8.79, "lower_mark_eV": -9.7, "upper_mark_eV": -3.8}, "Sn 5p": {"electrons_per_atom": 2.9, "centre_eV": -4.06, "lower_mark_eV": -5.7, "upper_mark_eV": -1.0}}, "states_at_the_fermi_level_per_eV_per_atom": 0.72, "mean_states_per_eV_per_atom_in_ranges_from_the_fermi_level": {"−1.5 to 0 eV": 0.36, "−0.3 to 0 eV": 0.5, "0 to 0.3 eV": 0.7, "0 to 1.5 eV": 0.62}, "shares_at_the_fermi_level_percent": {"Rh 4d": 57, "Sc 3d": 17, "Sn 5p": 13, "Sn 5s": 1, "the rest": 13}, "states_at_the_fermi_level_per_eV_per_atom_of_its_element": {"Sc 3d": 0.36, "Rh 4d": 0.82, "Sn 5s": 0.024, "Sn 5p": 0.56}}, "structure": {"cell": {"a": 4.531, "c": 5.545}, "sites": [["Sc", "2d", "1/3", "2/3", 0.1761], ["Rh", "1a", 0, 0, 0], ["Rh", "2d", "1/3", "2/3", 0.6813], ["Sn", "1b", 0, 0, 0.5]], "relaxed_in": "r²SCAN", "starting_structure": "a calculated one from the Alexandria database"}, "ground_state": {"method": "r²SCAN", "program": "our DFT code", "energy_above_hull_meV_per_atom": 15, "magnetic_order": "none"}, "notes_on_the_results": {"notes": ["Within 1.5 eV of the Fermi level the density of states, per eV and atom and averaged over about 0.1 eV, is highest (0.89) at +1.10 eV. Within 1.5 eV of the Fermi level it is lowest (0.15) at −0.40 eV."]}, "run_times": {"this_property": ["Our DFT code, r²SCAN single point with density of states (6 atoms, 567 k-points, 3,468-point k-mesh for the density of states): 14 s on 16 vCPUs (AMD EPYC)."]}}